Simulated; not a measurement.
{"formula": "SnBi", "space_group": "Fmmm", "property": "electric field gradients and quadrupole couplings", "method": {"name": "r²SCAN+rVV10", "program": "dft", "known_error": "In our tests on 74 crystals, 83 quadrupole couplings of various elements lay typically 10% from the measured ones, and within 25% four times in five, though small ones can be far off."}, "notes": ["The gradients are for atoms at rest. Vzz is the tensor's principal value of largest size. A coupling is the size of eQVzz/h, for the isotope's tabulated quadrupole moment Q (Stone, IAEA, INDC(NDS)-0833, 2021, and for Bi arXiv:2503.19488). The gradients are calculated with harder PAW data than usual, which can change the gradients at elements other than Bi by about a tenth.", "Spin–orbit coupling is left out, which can move the gradients at and beside Sn and Bi. In our tests it moved some heavy elements' by next to nothing, and Bi's in Bi₂Se₃ by over half."], "caution": "Some of these results are doubtful; see the notes after them.", "structure": {"cell": {"a": 6.163, "b": 6.738, "c": 11.662}, "sites": [["Sn", "8h", 0, 0.223, 0], ["Bi", "8i", 0, 0, 0.2858]], "relaxed_in": "r²SCAN+rVV10", "starting_structure": "a calculated one from the Alexandria database"}, "values": {"sites": {"Sn": {"Vzz_1e21_V_per_m2": 6.26, "asymmetry": 0.69}, "Bi": {"Vzz_1e21_V_per_m2": -4.93, "asymmetry": 0.05, "Vzz_axis": "along c", "isotope": "209Bi", "quadrupole_coupling_size_MHz": 50.3, "highest_NQR_line_MHz": 8.38}}}, "ground_state": {"method": "r²SCAN+rVV10", "program": "dft", "energy_above_hull_meV_per_atom": 84, "magnetic_order": "none"}, "notes_on_the_results": {"notes": ["By Löwdin's projections, Bi's p orbital along the axis of Vzz holds 1.03 electrons, and the two across it 1.02 each on average. These counts move charge from anions to cations, so they compare only between sites with like neighbours, and to about 0.03 electron. In our tests an imbalance of under 0.2 electron followed the gradient poorly.", "At Sn, a coarser mesh of k-points may change the gradient by up to a quarter, or by 0.04 × 10²¹ V/m² where it is small.", "The remaining notes are on the crystal's structure and ground state.", "The crystal's relaxation began in space group Cmce with 8 atoms in the primitive cell, and ended within 0.03 Å of the higher symmetry of space group Fmmm.", "Another structure of this formula, one built by analogy in space group Fm-3m, lies 15 meV per atom below the crystal."]}, "run_times": {"this_property": ["r²SCAN+rVV10 single point with electric field gradients, 2 runs (4 atoms, 800 eV cutoff): 59 s (3,888 k-points) and 1.8 min (9,375 k-points) on 16 vCPUs (Intel Xeon).", "r²SCAN+rVV10 single point (4 atoms, 1,728 k-points): 16 s on 16 vCPUs (Intel Xeon).", "Together these used 49 vCPU-minutes."]}}